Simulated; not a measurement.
{"formula": "SrMnIrP2", "space_group": "I-4m2", "property": "altermagnetism and spin splitting", "method": {"name": "r²SCAN", "program": "dft", "known_error": "Its classing of a given order agreed with a second analysis for all 137 antiferromagnets in our tests, so it is as sure as the calculated order and structure."}, "notes": ["In the calculated order, spins are opposed in all of the Mn–Mn pairs at 3.95 Å and in none at 5.59 Å. The real crystal's pattern can be another.", "The values leave out spin–orbit coupling.", "The remaining notes are on the crystal's structure and ground state.", "r²SCAN can give a metal moments that are too large, or that the real one lacks, and can choose the wrong order."], "values": {"is_altermagnet": false, "largest_spin_moment_within_a_sphere_μB": 2.99}, "structure": {"cell": {"a": 3.953, "c": 11.882}, "sites": [["Sr", "2a", 0, 0, 0], ["Mn", "2c", 0, 0.5, 0.25], ["Ir", "2d", 0, 0.5, 0.75], ["P", "4e", 0, 0, 0.3571]], "relaxed_in": "r²SCAN", "starting_structure": "a calculated one from the Alexandria database"}, "ground_state": {"method": "r²SCAN", "program": "dft", "energy_above_hull_meV_per_atom": 98, "magnetic_order": "antiferromagnetic"}, "notes_on_the_results": {"notes": ["It isn't an altermagnet, since a translation takes one spin's atoms to the other's, which makes the two spins' bands the same at every k-point. None of the orders that were searched is one."]}}